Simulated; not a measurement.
{"formula": "C11H11Cl4N3OPd", "space_group": "P-1", "property": "relaxed structure and formation energy", "method": {"name": "r²SCAN+rVV10", "program": "dft", "known_error": "On molecular and organic crystals with hydrogen in our tests, none with a Hubbard U, it put 14 formation energies 0.1 eV per atom below their measured enthalpies, and made volumes 5% too small, on average. Its competing phases and elements may have used any of our builds. Put on one zero, their energies agreed within 0.13 meV per atom in nine of ten, but about one magnetic run in fifty ended in another state."}, "notes": ["The hull is built from a list of measured and predicted phases of these elements, in the same method. Most of those were relaxed by a learned potential and then loosely by DFT, which in a few left the potential's cell as it was.", "In our tests the cohesive energies of 22 transition metals missed by 0.4 eV per atom on average, and a compound carries its elements' errors in proportion.", "The formation energy leaves out zero-point energy, which matters with so much hydrogen, and in our tests those of compounds rich in N–H bonds lay 0.06 to 0.19 eV per atom below their measured enthalpies.", "The cohesive energy is relative to free atoms, and not to free molecules.", "An organic compound can lie far above the hull and still keep, since its bonds change only over high barriers.", "The groups are judged by their atoms' distances, and leave out bonds to metals.", "A label such as C1 counts that element's sites, in the structure's order.", "Our list of phases has no other structure of this formula, so none was compared."], "caution": "Some of these results are doubtful; see the notes after them.", "structure": {"cell": {"a": 6.827, "b": 8.078, "c": 13.589, "alpha": 103.35, "beta": 93.06, "gamma": 105.91}, "sites": [["Pd", "2i", 0.0329, 0.3119, 0.2658], ["C", "2i", 0.1668, 0.3215, 0.9514], ["C", "2i", 0.224, 0.9734, 0.4881], ["C", "2i", 0.2343, 0.4886, 0.017], ["C", "2i", 0.3008, 0.7996, 0.5932], ["C", "2i", 0.3198, 0.1268, 0.5615], ["C", "2i", 0.3256, 0.2046, 0.0659], ["C", "2i", 0.3476, 0.514, 0.1106], ["C", "2i", 0.4001, 0.9488, 0.6696], ["C", "2i", 0.409, 0.1165, 0.6547], ["C", "2i", 0.393, 0.3697, 0.1356], ["C", "2i", 0.4223, 0.7027, 0.1747], ["O", "2i", 0.4195, 0.8248, 0.1367], ["N", "2i", 0.2152, 0.1862, 0.9779], ["N", "2i", 0.2154, 0.8144, 0.5056], ["N", "2i", 0.5024, 0.2753, 0.726], ["H", "2i", 0.0789, 0.2907, 0.8773], ["H", "2i", 0.1453, 0.7023, 0.448], ["H", "2i", 0.1727, 0.0617, 0.9267], ["H", "2i", 0.1546, 0.972, 0.414], ["H", "2i", 0.2036, 0.6002, -0.0052], ["H", "2i", 0.2915, 0.666, 0.5981], ["H", "2i", 0.3259, 0.254, 0.5463], ["H", "2i", 0.3576, 0.0866, 0.0783], ["H", "2i", 0.4691, 0.9352, 0.7393], ["H", "2i", 0.4749, 0.6142, 0.301], ["H", "2i", 0.4878, 0.3817, 0.2048], ["Cl", "2i", 0.041, 0.4171, 0.7081], ["Cl", "2i", 0.0833, 0.0349, 0.2439], ["Cl", "2i", 0.2005, 0.7971, 0.88], ["Cl", "2i", 0.2893, 0.4277, 0.4035]], "relaxed_in": "r²SCAN+rVV10", "before_relaxation": {"source": "a measured one from the Crystallography Open Database", "space_group": "P-1", "cell": {"a": 7.091, "b": 8.158, "c": 13.722, "alpha": 102.42, "beta": 95.69, "gamma": 106.5}, "sites": [["Pd", "2i", 0.0313, 0.3113, 0.2645], ["C", "2i", 0.17, 0.323, 0.9553], ["C", "2i", 0.23, 0.975, 0.4882], ["C", "2i", 0.241, 0.488, 0.0213], ["C", "2i", 0.305, 0.805, 0.5878], ["C", "2i", 0.316, 0.125, 0.5633], ["C", "2i", 0.328, 0.192, 0.0623], ["C", "2i", 0.358, 0.511, 0.1125], ["C", "2i", 0.395, 0.939, 0.6656], ["C", "2i", 0.4, 0.109, 0.6557], ["C", "2i", 0.405, 0.368, 0.1343], ["C", "2i", 0.44, 0.721, 0.1813], ["O", "2i", 0.417, 0.8267, 0.1425], ["N", "2i", 0.2167, 0.1864, 0.9772], ["N", "2i", 0.221, 0.821, 0.5004], ["N", "2i", 0.493, 0.273, 0.7281], ["H", "2i", 0.0752, 0.3041, 0.8846], ["H", "2i", 0.15, 0.712, 0.4436], ["H", "2i", 0.1626, 0.0691, 0.9248], ["H", "2i", 0.1661, 0.9852, 0.4158], ["H", "2i", 0.2065, 0.5986, 0.0017], ["H", "2i", 0.2981, 0.6736, 0.5946], ["H", "2i", 0.3196, 0.2528, 0.5518], ["H", "2i", 0.3608, 0.0772, 0.0774], ["H", "2i", 0.4634, 0.9204, 0.7347], ["H", "2i", 0.4935, 0.6131, 0.2927], ["H", "2i", 0.4985, 0.3858, 0.2051], ["Cl", "2i", 0.0364, 0.4225, 0.7102], ["Cl", "2i", 0.0791, 0.0395, 0.2439], ["Cl", "2i", 0.1964, 0.798, 0.8832], ["Cl", "2i", 0.2826, 0.4274, 0.4042]]}}, "values": {"formation_energy_eV_per_atom": -0.287, "energy_above_hull_meV_per_atom": 201, "cohesive_energy_eV_per_atom": 4.72, "band_gap_eV": 1.71, "gap_is_direct": false, "least_direct_gap_eV": 1.74, "density_g_per_cm3": 2.15, "volume_Å3_per_atom": 11.22, "magnetic_order": "none", "covalent_groups_of_non_metals_per_formula_unit": {"C11H11N3O": 1}, "dimensions_of_bonding": 0, "is_polar": false, "nearest_neighbours_Å": {"N–H": 1.02, "C–H": 1.08, "C–O": 1.22, "C–N": 1.34, "C–C": 1.37, "H–Cl": 2.15, "Pd–Cl": 2.31}, "neighbours": {"Pd": "4 Cl (2 at 2.31, 1 at 2.32 and 1 at 2.33 Å) [PdCl₄ square]", "C1, C2, C4 and C6": "1 H at 1.08 to 1.09 Å, 1 N at 1.34 to 1.35 Å and 1 C at 1.37 to 1.39 Å (N–C–C 119 to 121°)", "C3, C5, C8 and C10": "1 H at 1.08 Å and 2 C at 1.37 to 1.41 Å (C–C–C 119 to 120°)", "C7": "3 C (2 at 1.39 and 1 at 1.50 Å)", "C9": "1 N at 1.38 Å and 2 C at 1.40 and 1.41 Å", "C11": "1 O at 1.22 Å, 1 N at 1.37 Å and 1 C at 1.50 Å", "O": "1 C at 1.22 Å", "N1, N2 and N3": "1 H at 1.02 to 1.04 Å and 2 C at 1.34 to 1.38 Å (C–N–C 122 to 127°)", "H1, H4, H5, H6, H7, H8, H9 and H11": "1 C at 1.08 to 1.09 Å", "H2 and H10": "1 N at 1.02 to 1.03 Å, facing 1 Cl at 2.27 to 2.43 Å (N–H···Cl 148 to 149°)", "H3": "1 N at 1.04 Å, facing 1 Cl at 2.15 Å (N–H···Cl 150°)", "Cl1 and Cl3": "1 H at 2.15 to 2.27 Å (bonded to another atom) and 1 Pd at 2.31 to 2.33 Å", "Cl2 and Cl4": "1 Pd at 2.31 to 2.32 Å"}, "lowest_mixture_of_other_formulas": [{"formula": "C", "share_of_atoms": 0.339}, {"formula": "(NH4)2PdCl4", "space_group": "P422", "share_of_atoms": 0.302, "formation_energy_eV_per_atom": -0.715, "structure_is_from": "our own calculations"}, {"formula": "NH4Cl", "space_group": "P-43m", "share_of_atoms": 0.29, "formation_energy_eV_per_atom": -0.706, "structure_is_from": "the Materials Project"}, {"formula": "CO2", "space_group": "Pa-3", "share_of_atoms": 0.048, "formation_energy_eV_per_atom": -1.384, "structure_is_from": "the Materials Project"}, {"formula": "Pd", "share_of_atoms": 0.012}, {"formula": "N2", "space_group": "P4_2/mnm", "share_of_atoms": 0.008, "formation_energy_eV_per_atom": -0.047, "structure_is_from": "the Materials Project"}], "energy_above_that_mixture_meV_per_atom": 201}, "measured": ["Measured at 298 K: a = 7.091 Å, b = 8.158 Å, c = 13.722 Å, α = 102.42°, β = 95.69° and γ = 106.50° (Kumar et al., Crystal Growth & Design, 2006; COD 4504552). The relaxed volume is 5.0% smaller. In the measured cell, the relaxed fractional coordinates put every atom within 0.19 Å of its measured place. One C atom's nearest N in the measured crystal lies at 1.27 Å, and in the relaxed one those two lie 1.37 Å apart. One C atom's nearest O in the measured crystal lies at 1.15 Å, and in the relaxed one those two lie 1.22 Å apart. Either the calculation or the measurement may be at fault, since published coordinates are often much less sure than the cell."], "notes_on_the_results": {"notes": ["DFT reaches this structure both by itself and after a learned potential has taken the relaxation's first steps. No distortion of lower symmetry was looked for, except any that an order of spins or orbitals brings, so the crystal may be unstable against one.", "The strongest bonds, judged by their lengths, form separate C₁₁H₁₁ON₃ and PdCl₄ groups, and the shortest contact between those is H–Cl at 2.15 Å. Between atoms other than H it is O–N at 3.02 Å.", "The formation energy is relative to fcc Pd (ferromagnetic in r²SCAN+rVV10, unlike the real metal; the moments lower that metal by about 10 meV per Pd atom), graphite, O₂ molecules, N₂ molecules, H₂ molecules and Cl₂ molecules.", "No moments survive from a start with parallel spins.", "The band gap is indirect, from the zone-boundary point k = (0.5, −0.5, 0.5) to a point near k = (0.33, 0.2, −0.67). The least direct gap lies at a point near k = (0.29, 0.36, 0.14). Here k is in the reciprocal axes of the conventional cell.", "In our tests on crystals of molecules, so narrow a gap in r²SCAN+rVV10 was typically 25 to 40% narrower than HSE06's."]}, "run_times": {"relaxation_and_ground_state": ["The learned potential PET-MAD, first guess at the structure, which DFT may not use (62 atoms): 42 s on 4 vCPUs (AMD EPYC).", "r²SCAN+rVV10 single point, 2 runs (62 atoms, 18 k-points, spin-polarised): 17 to 32 s each on 16 vCPUs.", "r²SCAN+rVV10 relaxation, 5 runs (62 atoms): from 6 s (18 k-points, 2 steps) to 65 s (18 k-points, 12 steps) on 16 vCPUs, summing to 2.8 min.", "r²SCAN+rVV10 single point with band energies, 3 runs (62 atoms, 18 k-points): from 9 s (bands at 15 k-points) to 39 s (bands at 94 k-points) on 16 vCPUs, summing to 73 s.", "Together these used 80 vCPU-minutes."]}}